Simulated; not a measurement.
{"formula": "InAlSb2", "space_group": "R3m", "property": "surface energy and band edges", "of": {"face": "(1 0 -1 1)", "terminations": ["half a plane of Sb, with Al at 0.46 Å beneath it as cut", "half a plane of Sb, with In at 1.45 Å beneath it as cut"]}, "method": {"name": "r²SCAN+rVV10 on a slab", "program": "dft"}, "notes": ["The cut leaves half of one plane on each side, and a face that ends in a whole plane can have very different values.", "The cut breaks 4.5 Al–Sb (2.66 to 2.71 Å) and 4.5 In–Sb (2.78 Å) bonds per nm², for the two new faces together.", "The slab's two sides differ, so its energy and stress are their means, and any pair of numbers is in the order of the terminations.", "The slab is bare and stoichiometric. A learned potential (PET-OMat) chose its cut.", "The values leave out spin–orbit coupling.", "The remaining notes are on the crystal's structure and ground state.", "Without spin–orbit coupling, a narrow gap in r²SCAN+rVV10 of a compound of Sb, Te, Hg or Tl can be too wide as well as too narrow.", "With spin–orbit coupling a gap in r²SCAN+rVV10 is usually too narrow, so it needn't be nearer the real one than the gap without."], "caution": "Some of these results are doubtful; see the notes after them.", "values": {"mean_surface_energy_J_per_m2": null, "ionisation_energy_eV": null, "electron_affinity_eV": null}, "structure": {"cell": {"a": 4.48, "c": 21.959}, "sites": [["In", "3a", 0, 0, 0], ["Al", "3a", 0, 0, 0.4989], ["Sb", "3a", 0, 0, 0.1285], ["Sb", "3a", 0, 0, 0.6199]], "relaxed_in": "r²SCAN+rVV10", "starting_structure": "a calculated one from the Alexandria database", "slab": {"atoms": 48, "thickness_A": 22.9, "surface_cell": {"a": 7.76, "b": 8.96, "gamma": 73.2}}}, "ground_state": {"method": "r²SCAN+rVV10", "program": "dft", "energy_above_hull_meV_per_atom": 15, "magnetic_order": "none"}, "notes_on_the_results": {"notes": ["As cut, the slab has an electric field inside, from a polar cut or from charge that passes between its sides, and it wasn't relaxed. Another termination of this face needn't have one. Such a field tilts a slab's levels, and makes its energy depend on its thickness. So its figures are unreliable, and none is given as a value.", "The remaining notes are on the crystal's structure and ground state.", "The crystal lies 15 meV per atom above another structure of this formula, one from Alexandria in space group I-42d."], "on_the_method": {"known_error": "None applies, since it gives no value."}}, "run_times": {"this_property": ["The learned potential PET-OMat, first guess at the structure, which DFT may not use (4 atoms): 5 s on 4 vCPUs (AMD EPYC).", "The learned potential PET-OMat, screening and relaxations of candidate slabs, 5 runs (at most 128 atoms): from 26 s (1 face) to 2.4 min (12 faces) on 16 vCPUs, summing to 5.2 min.", "r²SCAN+rVV10 relaxation in a fixed cell, 4 runs (cell with vacuum): from 35 s (28 atoms, 9 k-points, 4 steps) to 59 s (40 atoms, 10 k-points, 6 steps) on 16 vCPUs (AMD EPYC), summing to 3.0 min.", "r²SCAN+rVV10 single point, 20 runs: from 18 s (28 atoms, 8 k-points, cell with vacuum) to 3.5 min (48 atoms, 49 k-points, cell with vacuum) on 16 vCPUs (AMD EPYC), summing to 19 min.", "r²SCAN+rVV10 single point, 7 runs: from 13 s (4 atoms, 256 k-points) to 75 s (4 atoms, 1,547 k-points) on 4 vCPUs (AMD EPYC), summing to 3.3 min.", "r²SCAN+rVV10 single point with band energies, 2 runs (40 atoms, cell with vacuum): 82 s (16 k-points, bands at 20 k-points) and 83 s (21 k-points, bands at 21 k-points) on 16 vCPUs (AMD EPYC).", "r²SCAN+rVV10 single point with band energies, 2 runs (4 atoms, bands at 1 k-point): 7 s (108 k-points) and 9 s (196 k-points) on 4 vCPUs (AMD EPYC).", "HSE06 single point (4 atoms, 108 k-points): 9 s on 16 vCPUs (AMD EPYC).", "HSE06 single point, 2 runs (28 atoms, cell with vacuum): 11 min (9 k-points) and 14 min (8 k-points) on 16 vCPUs (AMD EPYC).", "Together these used 15 vCPU-hours.", "These runs were for 7 cuts of its faces together."]}}